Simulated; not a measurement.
{"formula": "InGaAlSb3", "space_group": "Imm2", "property": "surface energy and band edges", "of": {"face": "(0 1 0)", "termination": "InGaAlSb3, with InGaAlSb3 at 2.21 Å beneath it as cut"}, "method": {"name": "r²SCAN+rVV10 on a slab, with HSE06 for the band edges that are marked so", "program": "dft", "known_error": "In our tests on ten faces, ionisation energies were on average 0.4 eV off in HSE06 and 0.8 in r²SCAN, and up to 1.1 and 1.7 too low (MgO), and seven faces' affinities 0.3 and 0.4 eV off on average, and up to 0.9 and 1.2; the surface energy is untested."}, "notes": ["The cut breaks 2.4 Al–Sb (2.67 Å), 2.4 Ga–Sb (2.67 Å) and 2.4 In–Sb (2.79 Å) bonds per nm², for the two new faces together.", "The slab is bare and stoichiometric. A learned potential (PET-OMat) chose its cut and starting positions, from which r²SCAN+rVV10 relaxed it, with its middle held. A reconstruction may have been missed.", "The remaining notes are on the crystal's structure and ground state.", "Without spin–orbit coupling, a narrow gap in r²SCAN+rVV10 of a compound of Sb, Te, Hg or Tl can be too wide as well as too narrow.", "With spin–orbit coupling a gap in r²SCAN+rVV10 is usually too narrow, so it needn't be nearer the real one than the gap without."], "structure": {"cell": {"a": 4.417, "b": 4.424, "c": 18.834}, "sites": [["In", "2a", 0, 0, 0], ["Ga", "2a", 0, 0, 0.3305], ["Al", "2a", 0, 0, 0.6705], ["Sb", "2b", 0, 0.5, 0.2509], ["Sb", "2b", 0, 0.5, 0.5911], ["Sb", "2b", 0, 0.5, 0.9095]], "relaxed_in": "r²SCAN+rVV10", "starting_structure": "a calculated one from the Materials Project", "slab": {"atoms": 48, "thickness_A": 17.7, "surface_cell": {"a": 4.42, "b": 18.83, "gamma": 90.0}}}, "values": {"surface_energy_J_per_m2": 0.65, "ionisation_energy_eV": 4.76, "electron_affinity_eV": 4.13, "ionisation_energy_hse06_eV": 4.89, "electron_affinity_hse06_eV": 3.94, "gap_at_face_eV": 0.63, "tensile_surface_stress_averaged_over_directions_N_per_m": 0.5, "outer_atoms_move_out_from_slab_middle_A": {"In": -0.51, "Ga": -0.52, "Al": -0.55, "Sb": {"least": 0.2, "greatest": 0.38}}}, "ground_state": {"method": "r²SCAN+rVV10", "program": "dft", "energy_above_hull_meV_per_atom": 13, "magnetic_order": "none"}, "notes_on_the_results": {"notes": ["The values leave out spin–orbit coupling, which takes the crystal's gap from 0.63 to 0.43 eV, and can move both band edges."]}, "run_times": {"this_property": ["The learned potential PET-OMat, first guess at the structure, which DFT may not use (6 atoms): 8 s on 4 vCPUs (AMD EPYC).", "The learned potential PET-OMat, screening and relaxations of candidate slabs, 5 runs (at most 128 atoms): from 24 s (1 face) to 2.6 min (15 faces) on 16 vCPUs, summing to 5.3 min.", "r²SCAN+rVV10 relaxation in a fixed cell, 7 runs (cell with vacuum): from 23 s (24 atoms, 16 k-points, 4 steps) to 1.9 min (36 atoms, 45 k-points, 6 steps) on 16 vCPUs (AMD EPYC), summing to 7.9 min.", "r²SCAN+rVV10 single point, 25 runs: from 12 s (12 atoms, 100 k-points) to 3.0 min (36 atoms, 78 k-points, cell with vacuum) on 16 vCPUs (AMD EPYC), summing to 29 min.", "r²SCAN+rVV10 single point, 5 runs: from 17 s (6 atoms, 168 k-points) to 28 s (30 atoms, 4 k-points, cell with vacuum) on 4 vCPUs (AMD EPYC), summing to 1.9 min.", "r²SCAN+rVV10 single point with band energies, 2 runs (cell with vacuum): 56 s (36 atoms, 25 k-points, bands at 20 k-points) and 2.4 min (48 atoms, 14 k-points, bands at 15 k-points) on 16 vCPUs (AMD EPYC).", "r²SCAN+rVV10 single point with band energies, 2 runs (6 atoms, bands at 1 k-point): 13 s (72 k-points) and 15 s (147 k-points) on 4 vCPUs (AMD EPYC).", "HSE06 single point with band energies (6 atoms, 72 k-points, bands at 2 k-points): 33 s on 16 vCPUs (Intel Xeon).", "HSE06 single point, 3 runs (cell with vacuum): from 8.6 min (24 atoms, 9 k-points) to 22 min (30 atoms, 4 k-points) on 16 vCPUs (AMD EPYC), summing to 47 min.", "Together these used 25 vCPU-hours.", "These runs were for 7 cuts of its faces together."]}}